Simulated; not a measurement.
{"formula": "CoNi2Rh", "space_group": "I-4m2", "property": "magnetic ground state among collinear orders", "method": {"name": "r²SCAN", "program": "dft", "known_error": "On metals of V to Ni other than oxides and halides in our tests, it told rightly whether a magnet has a net moment or is an antiferromagnet in 82 of 96, made strong magnets' net moments 14% too large on average, and gave moments to 13 of 22 that have no magnetic order. Its competing phases and elements may have used any of our builds. Put on one zero, their energies agreed within 0.13 meV per atom in nine of ten, but about one magnetic run in fifty ended in another state."}, "notes": ["The moments are spins alone, and a site's is that within a sphere whose radius is about 0.4 of its atom's shortest bond.", "A label such as Ni1 counts that element's sites, in the structure's order.", "Moments that are too large can reverse the polarisation's sign, as they do in iron.", "In our tests r²SCAN made most magnetic metals' net moments too large, a few by over half. A weak moment can be several times too large, and even a large one may not be real."], "caution": "Some of these results are doubtful; see the notes after them.", "structure": {"cell": {"a": 3.655, "c": 6.972}, "sites": [["Co", "2a", 0, 0, 0], ["Ni", "2b", 0, 0, 0.5], ["Ni", "2c", 0, 0.5, 0.25], ["Rh", "2d", 0, 0.5, 0.75]], "relaxed_in": "r²SCAN", "starting_structure": "a calculated one from the Alexandria database"}, "values": {"magnetic_order": "ferromagnetic", "kind_of_order_is_decided_in_this_method": true, "net_moment_μB_per_formula_unit": 4.53, "magnetisation_T": 1.13, "site_moments_μB": {"Co": 2.16, "Ni1": 0.85, "Ni2": 0.91, "Rh": 0.9}, "spin_polarisation_at_fermi_level_percent": -62, "list_of_orders": [{"order": "parallel spins", "energy_meV_per_magnetic_atom": 0}, {"order": "spins opposed in 1/4 of the Co–Ni2 pairs at 2.53 Å, half of the Co–Ni1 pairs at 2.58 Å and half at 3.49 Å (0.5 μB on Ni and 0.1 μB on Rh)", "energy_meV_per_magnetic_atom": 136}, {"order": "spins opposed in 1/4 of the Co–Ni2 pairs at 2.53 Å, 1/4 of the Co–Rh pairs at 2.53 Å, half of the Co–Ni1 pairs at 2.58 Å and half at 3.49 Å (0.5 μB on Ni and 0.2 μB on Rh)", "energy_meV_per_magnetic_atom": 136}]}, "ground_state": {"method": "r²SCAN", "program": "dft", "energy_above_hull_meV_per_atom": 0}, "notes_on_the_results": {"notes": ["By their coarse meshes of k-points, the list's energies can be several meV off.", "The polarisation is averaged over about 0.1 eV, and is negative since it favours the minority spin.", "This is the lowest state found from 25 collinear starts. The list's distances and energies, per Co or Ni atom, are from rougher runs with fewer k-points, on the structure relaxed from parallel spins. With the two compared states relaxed and with the full k-points, the best other state (spins opposed in 1/4 of the Co–Ni2 pairs at 2.53 Å, 1/4 of Co–Rh at 2.53 Å, half of Co–Ni1 at 2.58 Å and half at 3.49 Å) lies 130 meV per Co or Ni atom higher. The list leaves out further states, from +139 up.", "The ground state leaves out spin–orbit coupling, which is strong on Rh, and can change or remove the moments, and with them the order and any gap."]}}